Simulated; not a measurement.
{"property": "migration barrier of a dopant or an impurity", "host": "Y3Al5O12", "host_structure": "garnet", "guest": "Ti", "defect": "interstitial Ti", "charge": 4, "unpaired_electrons": 0, "choice_of_charge": "A rough first look in r²SCAN tried the charges +4, +3 and +2. This one was taken as the lowest of those over part of the gap. It needn't be the stable one at a given Fermi level.", "definition": "The highest point of the lowest path that was found on which the guest can travel without end in at least one direction, counted from the defect's lowest form (a form is a relaxed local minimum), at a fixed charge and spin. As for diffusion in equilibrium, the path needn't pass through that form, though a guest that starts there has to get out of it first. The guest may take a host atom's site while that atom stays beside it (within 3.3 Å for the lowest form, unless the path has a lower one, and about 4.7 Å on the way, or 0.3 Å more in the larger cell). It leaves out the energy to form the defect, and any trapping at others.", "method": "Plane-wave PAW DFT in our DFT code, on the host's r²SCAN lattice, with the supercell fixed and all atoms free. Forms were relaxed from many starts and joined by climbing-image elastic bands, in r²SCAN at 420 eV, in 80 sites with one mean-value k-point. The search then went on from its low forms and hops in 320 sites with the Γ point. In all it took 343 relaxations and 278 bands in r²SCAN. r²SCAN's barrier is from single points on the deciding structures, at 520 eV with one mean-value k-point. HSE06's adds to each of those the change from r²SCAN to HSE06 in the 80-site cell, where both relaxed the forms and the bands. HSE06 had no search of its own. The barrier has no spin polarisation. Single points at 420 eV, with the searches' k-points, then tested the lowest form and the highest saddle against r²SCAN's triplet and, if that lay under 2.5 eV above, against a start with opposite spins. Warnings about magnetism can come from those. A charged cell has a uniform background, and no correction, which would nearly cancel in a barrier. There is no zero-point, thermal, spin–orbit or added dispersion term.", "known_errors": "Against measured barriers of interstitials, r²SCAN missed 13 in covalent semiconductors, mostly silicon, by 0.11 eV on average (at worst 0.75 too low); 5 of H, Li and He in TiO₂, SnO₂ and In₂O₃ by 0.42 eV on average (at worst 1.15 too low); and 10 loosely measured ones, most in nitrides, by 0.43 eV on average (at worst 1.15 too low). HSE06 did about as well. None was of a halogen or in HfO₂, ZrO₂ or Al₂O₃, and a measured barrier can include trapping or be along a harder direction. The search can miss a lower form or path. A second one, with other random starts and twice the effort, moved 3 of 97 barriers by over 0.1 eV. VASP, on the same structures, came within 0.02 eV of 18 r²SCAN barriers of closed-shell defects in hosts with a gap, on average, and 0.11 at worst.", "doubts": ["Some of these results are doubtful; see the notes after them."], "migration_barrier_eV": {"r2SCAN": 1.43, "HSE06": 1.53}, "r2SCAN_barrier_is_for_travel": "in all three dimensions", "directions": {"about": "These are r²SCAN's as relaxed, and those by extent count from form A. Directions and planes are in the conventional cell, and stand for their equivalents, which together may span more dimensions than one path does. All but the lowest had a lighter search, and so are upper bounds.", "r2SCAN_barriers_by_extent_of_travel_eV": {"in all three dimensions": 1.43}, "if_it_never_rests_on_a_host_site": {"r2SCAN_barrier_eV": 1.05, "from_a_form_whose_r2SCAN_energy_is_eV": 0.39, "which_is": "Ti between the sites. Nearest to the guest are 2 O at 1.79 Å and 4 O at 2.04 to 2.16 Å."}}, "path": {"about": "Structures and energies here are r²SCAN's as relaxed, before the final single points, and energies count from form A. A letter stands for all of a form's copies by symmetry, and a hop may be taken either way. Up to five of the lowest forms are listed, with those on the path. Other atoms than those named may lie well off their sites.", "forms": {"A": {"r2SCAN_energy_eV": 0.0, "is": "Ti on a site of Al, with a displaced Al atom 3.0 Å from it. Nearest to the guest are 6 O at 1.87 to 2.15 Å."}, "B": {"r2SCAN_energy_eV": 0.23, "is": "Ti on a site of Al, with a displaced Al atom 2.9 Å from it. Nearest to the guest are 5 O at 1.87 to 1.97 Å and 1 O at 2.18 Å."}, "C": {"r2SCAN_energy_eV": 0.39, "is": "Ti between the sites. Nearest to the guest are 2 O at 1.79 Å and 4 O at 2.04 to 2.16 Å."}, "D": {"r2SCAN_energy_eV": 0.45, "is": "Ti between the sites, with a displaced Al atom 2.7 Å from it. Nearest to the guest are 5 O at 1.72 to 2.08 Å."}, "E": {"r2SCAN_energy_eV": 0.51, "is": "Ti on a site of Al, with a displaced Al atom 3.1 Å from it. Nearest to the guest are 4 O at 1.78 to 1.90 Å."}, "F": {"r2SCAN_energy_eV": 0.73, "is": "Ti between the sites, with a displaced Al atom 2.9 Å from it. Nearest to the guest are 4 O at 1.75 to 1.93 Å."}, "G": {"r2SCAN_energy_eV": 0.82, "is": "Ti between the sites, with a displaced Al atom 2.9 Å from it. Nearest to the guest are 5 O at 1.74 to 2.06 Å."}}, "hops": [{"hop": 1, "between": ["G", "C"], "largest_moves": "Al by 1.5 Å and Ti by 0.5 Å", "r2SCAN_energies_along_it_eV": [0.82, 1.22, 0.73, 0.59, 0.52, 0.39]}, {"hop": 2, "between": ["G", "F"], "largest_moves": "Ti by 1.9 Å", "r2SCAN_energies_along_it_eV": [0.82, 1.01, 1.35, 1.43, 1.3, 1.05, 0.73], "is_the_highest": true}, {"hop": 3, "between": ["D", "F"], "largest_moves": "Al by 1.1 Å", "r2SCAN_energies_along_it_eV": [0.45, 0.68, 1.14, 0.87, 0.73]}, {"hop": 4, "between": ["C", "D"], "largest_moves": "Al by 0.9 Å and Ti by 0.5 Å", "r2SCAN_energies_along_it_eV": [0.39, 0.47, 0.66, 0.57, 0.45]}], "a_sequence_of_hops_that_repeats": [1, 2, 3, 4, 1, 2, 3, 4], "at_the_highest_saddle": "Nearest to the guest are 2 O at 1.80 to 1.82 Å and 3 O at 2.06 to 2.16 Å.", "r2SCAN_top_of_the_lowest_path_found_that_passes_through_A_as_relaxed_eV": 2.04}, "r2SCAN_as_relaxed_by_sites_in_the_supercell_eV": {"80": 1.51, "320": 1.43, "80, for the larger cell's form and saddle": 1.39}, "structures": {"about": "The cells are the host's r²SCAN ones. The atoms are those within 4.5 Å of the guest, in Å from it, as r²SCAN relaxed them. The saddle needn't lie beside the lowest form.", "space_group": "Ia-3d (230)", "conventional_cell_ang": [[12.009, 0.0, 0.0], [0.0, 12.009, 0.0], [0.0, 0.0, 12.009]], "supercell_ang": [[12.009, 12.009, 0.0], [12.009, -12.009, 0.0], [-12.009, 0.0, -12.009]], "lowest_form": ["Ti 0.00 0.00 0.00", "O 0.69 -0.34 1.70", "O -1.77 -0.56 0.29", "O -0.27 1.84 0.48", "O 0.41 -1.80 -0.70", "O 1.81 0.57 -0.73", "O -0.51 0.49 -2.04", "Al 1.25 1.13 -2.47", "Al 0.06 -1.50 2.96", "Al -2.99 0.06 1.46", "Y 0.09 1.57 3.01", "Al -1.44 3.08 -0.11", "Al 1.59 -3.02 -0.07", "Y -3.05 -0.04 -1.55", "Y -1.45 -3.10 -0.08", "Y 3.17 0.04 1.45", "Y 0.08 -1.65 -3.12", "Al 3.22 -0.19 -1.60", "Y 1.61 3.24 -0.01", "O -1.14 -2.59 2.29", "O -2.29 1.24 2.55", "O 2.70 -2.34 1.12", "O -2.55 2.45 -1.31", "O 2.43 -1.26 -2.73", "O 1.33 2.83 -2.36", "Al -1.04 1.14 -3.73", "O -0.52 -0.33 4.13", "O 0.69 0.49 -4.12", "O -4.16 0.64 0.29", "O -3.29 -2.39 -1.29", "O 0.45 -4.21 0.52", "O 2.46 1.23 3.28", "O -2.27 -1.26 -3.42", "O 3.42 2.38 1.10", "O 1.29 3.41 2.32", "O -1.12 -3.41 -2.46", "O -0.31 4.30 -0.67", "O 4.34 -0.62 -0.40", "O 3.27 1.17 -2.72"], "highest_saddle": ["Ti 0.00 0.00 0.00", "O 0.24 1.57 -0.83", "O -0.33 -1.20 1.33", "O -1.49 -0.93 -1.07", "O 2.03 -0.23 -0.32", "O -1.74 1.08 0.68", "O 1.29 1.02 1.59", "Al -2.65 0.17 -0.43", "Al 2.01 1.80 -0.06", "O 0.65 -0.82 -2.55", "Al 1.89 -1.54 -1.53", "O 1.28 -2.70 -0.37", "Y 2.03 -1.64 1.60", "Y -1.10 -3.02 0.05", "Y -1.05 3.18 0.05", "Al 0.36 1.62 2.99", "Al -1.09 -1.41 -3.03", "Al -1.06 -1.46 3.09", "Y 0.45 1.72 -3.11", "O -0.71 0.36 3.61", "O 1.36 3.47 0.38", "O 2.37 2.26 -1.82", "O -0.75 2.86 2.43", "O -1.45 0.40 -3.55", "O -2.82 -0.84 2.63", "O -1.47 2.88 -2.40", "O -0.76 -3.19 -2.37", "O -3.54 1.10 -1.64", "O 0.74 -2.08 3.43", "O 3.71 1.89 0.60", "O -4.26 -0.19 0.28", "O -1.47 -3.23 2.42", "Y -2.56 1.59 3.07", "Al -2.55 1.68 -3.05", "O -3.47 -2.67 0.33"]}, "notes_on_the_results": {"doubts": ["In r²SCAN a form with the displaced host atom further from the guest, or the host further rearranged, lies up to 0.2 eV below the lowest compact form. It isn't the zero here, so the barrier may be too low by that much, or the defect may break up before it travels."]}, "warnings_in_any_run_including_those_set_aside": {"cutoff_below_recommended": "The cutoff of 420 eV is below the recommended 500 eV.", "changed_orbitals": "An atom's p, d or f electrons moved to other orbitals or atoms between two SCF runs.", "neb_end_point": "The first end point is at least 0.339 eV higher than another geometry on the same side of the energy maximum, so the barrier from this end point is underestimated."}, "run_times": ["a first look at one charge, with several r²SCAN relaxations side by side, in our DFT code (81 atoms): 159 s on 16 vCPUs (AMD EPYC).", "a stretch of the search, which is many r²SCAN relaxations and elastic bands, in our DFT code, 6 runs (81 to 321 atoms): 322 to 6,191 s each on 16 vCPUs (AMD EPYC).", "r²SCAN single point, in our DFT code, 2 runs (81 atoms): 23 to 25 s each on 16 vCPUs (AMD EPYC).", "r²SCAN single point, at the higher cutoff and on the finer mesh, in our DFT code, 4 runs (321 atoms): 86 to 124 s each on 16 vCPUs (AMD EPYC).", "relaxations in r²SCAN and then in HSE06, in our DFT code (81 atoms): 60 s on 16 vCPUs (AMD EPYC).", "elastic bands in r²SCAN and then in HSE06, with their ends' relaxations, in our DFT code, 3 runs (81 atoms): 242 to 373 s each on 16 vCPUs (AMD EPYC).", "HSE06 single point, in our DFT code (81 atoms): 38 s on 16 vCPUs (AMD EPYC).", "r²SCAN single points that test a closed shell against spin-polarised states, in our DFT code, 3 runs (81 to 321 atoms): 40 to 251 s each on 16 vCPUs (AMD EPYC)."]}